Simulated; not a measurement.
{"formula": "Sr2PbCdCl8", "space_group": "P2/m", "property": "refractive index and optical absorption", "method": {"name": "r²SCAN+rVV10 by independent particles, moved to HSE06's gap, without excitons, local fields, phonons or spin–orbit coupling", "program": "dft", "known_error": "In our tests on 54 crystals with direct gaps over 1.2 eV, it missed the refractive index measured below the gap by 3% on average, while Abbe numbers were about a quarter too high, and absorption near the edge was often only half the measured."}, "notes": ["If p, d or f levels of Pb form a band edge, spin–orbit coupling mixes them, which can brighten a weak or forbidden transition, though not one that parity forbids, and can shrink the spread between polarisations.", "The onsets share the error of HSE06's gap. In our tests on ten halides of Tl or Pb, HSE06 without spin–orbit coupling missed the measured gap by 0.3 eV on average, either way.", "In our tests on five halides of Tl or Pb, HSE06's gap with the coupling was 0.4 to 1.0 eV narrower than the measured one.", "Coordinates of k are in the reciprocal axes of the conventional cell.", "The remaining notes are on the crystal's structure and ground state.", "Without spin–orbit coupling, the gap in r²SCAN+rVV10 of a halide of Tl or Pb is typically about 10% too narrow.", "With spin–orbit coupling a gap in r²SCAN+rVV10 is usually too narrow, so it needn't be nearer the real one than the gap without."], "caution": "Some of these results are doubtful; see the notes after them.", "structure": {"cell": {"a": 6.376, "b": 8.621, "c": 6.487, "beta": 90.48}, "sites": [["Sr", "2i", 0, 0.258, 0], ["Pb", "1g", 0.5, 0, 0.5], ["Cd", "1h", 0.5, 0.5, 0.5], ["Cl", "2m", 0.2478, 0, 0.136], ["Cl", "2n", 0.2619, 0.5, 0.1647], ["Cl", "4o", 0.2656, 0.2698, 0.6409]], "relaxed_in": "r²SCAN+rVV10", "starting_structure": "a calculated one from the Alexandria database"}, "values": {"refractive_index_at_long_wavelengths": 1.79, "electronic_permittivity": 3.19, "refractive_index_at_589_nm": 1.82, "refractive_index_at_589_nm_by_polarisation": {"at 45° from c": 1.79, "at 45° from a": 1.82, "along b": 1.86}, "birefringence_at_long_wavelengths": 0.064, "birefringence_at_589_nm": 0.07, "abbe_number": 31, "onset_of_direct_absorption_at_1_per_μm_eV": 5.13, "onset_above_band_gap_eV": 0.26, "onset_of_direct_absorption_at_10_per_μm_eV": 5.42, "direct_absorption_at_589_nm_per_μm": 0, "efficiency_of_an_ideal_solar_cell_0.5_μm_thick_by_direct_absorption_percent": 0.0}, "ground_state": {"method": "r²SCAN+rVV10", "program": "dft", "energy_above_hull_meV_per_atom": 72, "magnetic_order": "none"}, "notes_on_the_results": {"notes": ["Every transition is moved up by 0.64 eV, which makes the least direct gap 5.06 eV, as in HSE06. The band gap in HSE06 is 4.88 eV, and without phonons nothing is absorbed between the two.", "The transition across r²SCAN+rVV10's least direct gap, at the zone-boundary point k = (0.5, 0, 0), is weak: its Kane energy 2|p|²/m is 0.41 eV, as a mean over polarisations. The first transition at that point whose mean Kane energy is 1 eV or more lies 0.80 eV higher.", "Some polarisation reaches 1 per μm at 5.08 eV, and at 5.39 eV all of them do, a spread of 0.31 eV. The first polarisation lies at 11° from a and the last along b, 90° apart.", "Up to 12 eV, the mean ε₂, smoothed by 0.1 eV, has peaks of 3.8 at 6.3 eV, 3.8 at 7.6 eV and 3.4 at 10.8 eV.", "Spin–orbit coupling, which is left out, narrows the least direct gap by 0.55 eV, and may move the onsets by as much."]}, "run_times": {"this_property": ["HSE06 single point with band energies (12 atoms, 16 k-points, bands at 5 k-points): 11 s on 16 vCPUs (Intel Xeon).", "r²SCAN+rVV10 single point with independent-particle optics (12 atoms, 54 k-points, 128 bands, k·p interpolation between the k-points): 52 s on 4 vCPUs (AMD EPYC).", "r²SCAN+rVV10 single point with independent-particle optics (12 atoms, 54 k-points, 1 k-point for the optics, 41 empty bands): 21 s on 4 vCPUs (AMD EPYC).", "Together these used 7.8 vCPU-minutes."]}}